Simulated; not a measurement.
{"formula": "WS2", "space_group": "P6_3/mmc", "property": "point defect", "of": {"defect": "Sb on W's site"}, "method": {"name": "r²SCAN+rVV10 supercell at one k-point, searched from several starting structures in PBEsol, corrected for its size, and set against HSE06's band edges, with the energies of the states that are stable or nearly so from a larger supercell of 114 atoms", "program": "VASP 6.6.1, with our DFT code for the band edges and the permittivity, and pydefect 0.10.1 for the correction", "known_error": "This sort of defect wasn't checked systematically, but donors' levels deeper than 0.1 eV were 0.4 eV from measured ones on average, and anion vacancies' 0.6 eV; formation energies were 0.5 eV off for Schottky and Frenkel pairs, nearly all in halides, and a like calculation of neutral oxygen vacancies was 0.8 eV off; those tests had no larger supercell."}, "notes": ["Charges from +1 to −3 were calculated, in a supercell of 54 atoms whose images lie 9.5 Å apart. There, at one mean-value k-point, away from Γ, VASP relaxed 20 defect structures with PBEsol, and then, with r²SCAN+rVV10, the best at each charge that the defect held. A relaxation stops, often at its first step in the second functional, once it is predicted to gain under 4 meV more in the first or 8 meV in the second, and that gain is counted. One that runs out of steps may have up to 50 meV left. The size correction (after Kumagai and Oba) uses a static permittivity of 5.4 to 13.3 by axis.", "The remaining notes are on the crystal's structure and ground state.", "The gap in r²SCAN+rVV10 is typically 20 to 30% too narrow, by our tests."], "caution": "Some of these results are doubtful; see the notes after them.", "values": {"host_band_gap_eV": 1.58, "stable_charges": [0, -1, -2], "further_charges_may_be_stable": true, "transition_levels": [{"charges": "0/-1", "above_valence_band_eV": 0.34, "below_conduction_band_eV": 1.23}, {"charges": "-1/-2", "above_valence_band_eV": 1.49, "below_conduction_band_eV": 0.09}], "formation_energy_with_fermi_level_at_valence_band_top_eV": {"0": 3.9, "-1": 4.24, "-2": 5.73, "-3": 7.64}, "formation_energy_with_fermi_level_in_mid_gap_eV": 3.45, "growth_for_these_energies": {"favours_the_defect": "most", "chemical_potentials_from_elements_at_0_K_eV": {"Sb": -0.8, "W": -2.75}, "in_equilibrium_with": ["elemental S", "solid Sb₂S₃ from the Materials Project"]}, "unpaired_electrons": {"0": 1, "-1": 0, "-2": 1}}, "structure": {"cell": {"a": 3.17, "c": 12.492}, "sites": [["W", "2c", "1/3", "2/3", 0.25], ["S", "4f", "1/3", "2/3", 0.6249]], "relaxed_in": "r²SCAN+rVV10", "starting_structure": "a measured one from the Crystallography Open Database"}, "ground_state": {"method": "r²SCAN+rVV10", "program": "our DFT code", "energy_above_hull_meV_per_atom": 0, "magnetic_order": "none"}, "notes_on_the_results": {"notes": ["Aligned by the mean electrostatic potential, HSE06's valence-band top lies 0.23 eV below r²SCAN+rVV10's, and its conduction-band bottom 0.20 eV above r²SCAN+rVV10's, whose gap is 1.15 eV with the supercell's settings. These values leave out spin–orbit coupling, which narrows the ground state's gap by 0.05 eV. Unless it is said below, a deep level stays put while those edges move, so its depth changes by that edge's shift.", "With r²SCAN+rVV10, VASP also relaxed the states that are stable or nearly so in a larger supercell, of 114 atoms whose images lie 13.8 Å apart, and corrected them likewise. That changed their energies by −0.01 eV at 0, −0.26 eV at −1, −0.29 eV at −2 and −0.19 eV at −3. The results include those changes, while the structures, the relaxation that follows a capture and the energy of any state that wasn't run there are the first cell's. Counting from the valence-band top, the first cell alone gave (0/−1) at 0.60 eV; (−1/−2) at 1.51 eV. A still larger cell might move (0/−1) and the formation energy by up to as much again, either way.", "Not every state passed its checks in the larger supercell: at a charge of +1, a carrier that was held in the first cell didn't stay localised there. So that cell gives no settled energy at a charge of +1. Any figure for that charge is only rough, and takes its change from the nearest states that passed, as −0.01 eV at +1.", "It isn't known whether the defect can turn positive.", "At a charge of 0, with one unpaired electron and 79% of the atoms' spin on four W, it has 6 S at 2.49 to 2.57 Å, where W had 6 S at 2.41 Å. At a charge of −1, it has 6 S at 2.49 to 2.54 Å, where W had 6 S at 2.41 Å. At a charge of −2, with one unpaired electron and 83% of the atoms' spin on one Sb, six S and one W, it has 6 S at 2.56 Å, where W had 6 S at 2.41 Å.", "No figures are given for its capture of an electron at a charge of 0, since the larger supercell changed the energies of the two charges very unequally, but the atoms' relaxation between them was calculated only in the smaller one.", "That near the conduction-band bottom, and at so high a charge, (−1/−2) may not lie in the gap at all, given the error of the correction for the cell's size.", "This method gives each carrier all of its band edge's move from r²SCAN to HSE06, or none of it, though a carrier may really take a part. Carriers that several atoms near the defect share, or that spread widely only in the larger supercell, are given none, which may leave the calculated state too low at a charge of +1 and 0. So the energy at a charge of +1 turns on that, and isn't settled.", "These numbers aren't settled, and are only for information. With the Fermi level at the valence-band top, the formation energy came out at 4.00 eV at a charge of +1.", "At a charge of −3, where it isn't stable, the last carriers may be the band's own, which only so small a cell holds near the defect. The level (−1/−2) lies inside r²SCAN's own conduction band, and would leave the gap if it moved with that edge to HSE06's. Only the nearest neighbours are listed, so longer bonds may be left out."]}, "run_times": {"this_property": ["Our DFT code, r²SCAN single point, 2 runs (6 atoms): 5 s (98 k-points) and 5 s (432 k-points) on 4 vCPUs (AMD EPYC).", "Our DFT code, r²SCAN single point with band energies, 4 runs (6 atoms): from 4 s (98 k-points, bands at 7 k-points) to 5 s (98 k-points, bands at 21 k-points) on 4 vCPUs (AMD EPYC), summing to 18 s.", "Our DFT code, HSE06 single point with band energies (6 atoms, 243 k-points, bands at 4 k-points): 33 s on 16 vCPUs (AMD EPYC).", "Our DFT code, r²SCAN DFPT Γ-point phonons, permittivity and Born charges with their ground state (6 atoms, 243 k-points, further k-points of its own for the field's response): 18 s on 16 vCPUs (AMD EPYC).", "pydefect, finite-size charge corrections, 29 runs: 3 to 4 s each on 4 vCPUs (AMD EPYC), summing to 94 s.", "Its runs, timed or not, include those on the perfect crystal, and any on an element, but not those behind its hull of competing phases."]}}